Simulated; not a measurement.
{"formula": "AgAu4In", "space_group": "C2/m", "property": "optical response and colour of a metal", "method": {"name": "r²SCAN", "program": "dft", "known_error": "In our tests on 21 metals, its reflectance near 633 nm missed the measured one by 4 percentage points in the median, but by 19 to 28 in copper, TiN and AuAl₂, and in an earlier test by 38 in VN."}, "notes": ["The spectrum is that of independent particles, without local fields or spin–orbit coupling. The free electrons' damping isn't calculated, but taken as 0.1 eV. The transitions between bands are smeared by 0.1 eV, and their lifetimes, which would smooth peaks and dips, are left out.", "A reflectance is a flat surface's at normal incidence, and the colour is that of its mirror reflection in daylight. They and ε are means over polarisations. The film is free-standing and has that mean ε, and the sunlight is AM1.5G. The sphere is far smaller than the wavelength, and a value for a range is a mean over photon energy.", "r²SCAN puts the filled d bands of Au too high, so any transitions from them begin too low, in a true metal by some tenths of an eV.", "The lowest plasmon is taken as the first energy at which ε₁ rises through zero with an ε₂ under 2, or under 5 if that zero is sharp."], "values": {"unscreened_plasma_energy_of_free_electrons_eV": 8.03, "least_unscreened_plasma_energy_over_polarisations_eV": 7.66, "polarisation_of_plasmon_and_onset": "none, as they are those of the mean ε", "lowest_plasmon_eV": null, "interband_onset_eV": null, "reflectance_percent": {"450 nm": 58, "550 nm": 72, "633 nm": 80, "650 nm": 81}, "permittivity_at_633_nm": {"ε1": -15, "ε2": 8.4}, "interband_ε2": {"0.5 eV": 98, "0.75 eV": 37, "1 eV": 20, "1.25 eV": 11, "1.5 eV": 8.1, "2 eV": 7.5, "3 eV": 6.9, "5 eV": 4.4}, "plasmonic_quality_−ε1/ε2_at_633_nm": 1.8, "colour_CIELAB": {"L*": 89, "a*": -1, "b*": 12, "C*": 12}, "sunlight_absorbed_by_an_opaque_piece_percent": 19, "daylight_through_a_10_nm_film_percent": 38, "width_of_hyperbolic_range_eV": 0.0, "absorption_of_a_small_sphere_in_water_um2_per_um3": {"400 to 700 nm": 26, "700 to 1350 nm": 1.7}, "mean_interband_ε2_from_800_to_2500_nm": 28}, "structure": {"cell": {"a": 5.061, "b": 8.915, "c": 5.046, "beta": 107.85}, "sites": [["Ag", "2a", 0, 0, 0], ["Au", "4g", 0, 0.3341, 0], ["Au", "4h", 0, 0.1653, 0.5], ["In", "2d", 0, 0.5, 0.5]], "relaxed_in": "r²SCAN", "starting_structure": "a calculated one from the Alexandria database"}, "ground_state": {"method": "r²SCAN", "program": "dft", "energy_above_hull_meV_per_atom": 16, "magnetic_order": "none"}, "notes_on_the_results": {"notes": ["The free electrons' plasma energy is 8.03 eV (8.3 along b, 8.1 along c and 7.7 perpendicular to the bc plane). The mean ε₁ first rises through zero at 5.43 eV, but with an ε₂ of 4.4 that is too damped to count as a plasmon. With such a loss a zero counts only if its width is under a fifth of its energy, and this one's width is more than that energy. The mean ε has no plasmon up to 22 eV.", "The mean ε₂ of the transitions between bands is already over 1 at 0.3 eV, the lowest energy that is looked at, so no onset is given.", "At 633 nm, depending on the polarisation, the reflectance runs from 79 to 81%, a contrast of 3 points by the unrounded values.", "The absorption of a small sphere of it in water has no strong, clear peak between 0.5 and 5 eV, but rises to 78 μm² per μm³ by 5 eV. The sphere's plasmon needs ε₁ near −3.5 and a small ε₂.", "From 6.45 eV to 7.10 eV, ε₁ is negative for one polarisation and positive for another, and that is the widest of several such stretches. But to count as hyperbolic it has to be larger in size than ε₂ in both, and no such range is 0.05 eV wide. Within that stretch it comes nearest at 6.98 eV, where ε is −0.08 + 4.1i along b and 0.09 + 4.2i nearly perpendicular to the bc plane."]}, "run_times": {"this_property": ["r²SCAN single point with independent-particle optics (6 atoms, 576 k-points, 33 empty bands, k·p interpolation between the k-points): 58 min on 4 vCPUs (AMD EPYC)."]}}